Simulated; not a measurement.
{"formula": "Ru3Al2B2", "space_group": "Cmmm", "property": "electric field gradients and quadrupole couplings", "method": {"name": "r²SCAN", "program": "dft", "known_error": "In our tests on 74 crystals, 83 quadrupole couplings of various elements lay typically 10% from the measured ones, and within 25% four times in five, though small ones can be far off."}, "notes": ["The gradients are for atoms at rest. Vzz is the tensor's principal value of largest size. A coupling is the size of eQVzz/h, for the isotope's tabulated quadrupole moment Q (Stone, IAEA, INDC(NDS)-0833, 2021). A site's number counts its element's sites in the structure's order."], "caution": "Some of these results are doubtful; see the notes after them.", "values": {"sites": {"Ru1": {"Vzz_1e21_V_per_m2": 9.46, "asymmetry": 0.82, "isotope": "101Ru", "quadrupole_coupling_size_MHz": 105, "highest_NQR_line_MHz": 28.7}, "Ru2": {"Vzz_1e21_V_per_m2": 8.39, "asymmetry": 0.07, "isotope": "101Ru", "quadrupole_coupling_size_MHz": 93.3, "highest_NQR_line_MHz": 28.0}, "Al": {"Vzz_1e21_V_per_m2": 0.41, "asymmetry": 0.41, "Vzz_axis": "along b (along its bonds to Al and B)", "isotope": "27Al", "quadrupole_coupling_size_MHz": 1.47, "highest_NQR_line_MHz": 0.428}, "B": {"Vzz_1e21_V_per_m2": -0.45, "asymmetry": 0.4, "isotope": "11B", "quadrupole_coupling_size_MHz": 0.446, "highest_NQR_line_MHz": 0.229}}}, "structure": {"cell": {"a": 3.022, "b": 17.645, "c": 2.921}, "sites": [["Ru", "2a", 0, 0, 0], ["Ru", "4i", 0, 0.1749, 0], ["Al", "4j", 0, 0.4211, 0.5], ["B", "4j", 0, 0.2779, 0.5]], "relaxed_in": "r²SCAN", "starting_structure": "a calculated one from the Materials Project"}, "ground_state": {"method": "r²SCAN", "program": "dft", "energy_above_hull_meV_per_atom": 81, "magnetic_order": "none"}, "notes_on_the_results": {"notes": ["By Löwdin's projections, Al's p orbital along the axis of Vzz holds 0.67 electrons, and the two across it 0.71 each on average. These counts move charge from anions to cations, so they compare only between sites with like neighbours, and to about 0.03 electron. In our tests an imbalance of under 0.2 electron followed the gradient poorly.", "At Ru1, Ru2 and B, a coarser mesh of k-points may change the gradient by up to a quarter, or by 0.04 × 10²¹ V/m² where it is small.", "Where the asymmetry is near 1, Vzz's sign and axis say little."]}, "run_times": {"this_property": ["r²SCAN single point with electric field gradients, 2 runs (7 atoms): 9 s (2,592 k-points) and 14 s (5,040 k-points) on 16 vCPUs (AMD EPYC).", "r²SCAN single point (7 atoms, 1,152 k-points): 17 s on 4 vCPUs (AMD EPYC).", "Together these used 7.3 vCPU-minutes."]}}